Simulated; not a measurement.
{"formula": "C12H12N2OS", "space_group": "P2_1", "property": "refractive index and optical absorption", "method": {"name": "r²SCAN+rVV10 by independent particles, moved to HSE06's gap, without excitons, local fields, phonons or spin–orbit coupling", "program": "dft", "known_error": "In our tests on three crystals of molecules or rare-gas atoms the refractive index was 6 to 9% too high, partly because their relaxed cells are denser than the measured ones."}, "notes": ["Local fields, which are strong in a molecule or a molecular ion, would lower the index most along its bonds, and can halve the birefringence, though they hardly changed a carbonate's.", "The onsets rest on HSE06's gap, which is too narrow in such crystals, and leave out excitons, which lower a real edge and so take back much of that error, or reverse it. In our two tests, that gap lay 0.3 and 0.4 eV above the measured edge of absorption.", "Coordinates of k are in the reciprocal axes of the conventional cell.", "The remaining notes are on the crystal's structure and ground state.", "In a crystal of molecules, the gap in r²SCAN+rVV10 was typically 35 to 45% narrower than by G₀W₀ in our tests."], "values": {"refractive_index_at_long_wavelengths": 1.82, "electronic_permittivity": 3.3, "refractive_index_at_589_nm": 1.87, "refractive_index_at_589_nm_by_polarisation": {"along b": 1.79, "at 24° from a": 1.83, "at 11° from c": 1.99}, "birefringence_at_long_wavelengths": 0.171, "birefringence_at_589_nm": 0.198, "abbe_number": 20, "onset_of_direct_absorption_at_1_per_μm_eV": 4.03, "onset_above_band_gap_eV": 0.0, "onset_of_direct_absorption_at_10_per_μm_eV": 4.12, "direct_absorption_at_589_nm_per_μm": 0, "efficiency_of_an_ideal_solar_cell_0.5_μm_thick_by_direct_absorption_percent": 0.0}, "structure": {"cell": {"a": 5.162, "b": 9.988, "c": 10.626, "beta": 103.08}, "sites": [["C", "2a", 0.0509, 0, 0.2914], ["C", "2a", 0.0313, 0.4252, 0.4862], ["C", "2a", 0.0665, 0.6024, 0.7879], ["C", "2a", 0.0681, 0.5019, 0.5992], ["C", "2a", 0.1198, 0.2233, 0.796], ["C", "2a", 0.1308, 0.7869, 0.1766], ["C", "2a", 0.1849, 0.453, 0.398], ["C", "2a", 0.2518, 0.9016, 0.2673], ["C", "2a", 0.2413, 0.3516, 0.9773], ["C", "2a", 0.2579, 0.607, 0.6188], ["C", "2a", 0.3758, 0.5558, 0.4209], ["C", "2a", 0.4147, 0.6345, 0.5311], ["H", "2a", 0.0334, 0.6354, 0.8798], ["H", "2a", 0.1141, 0.8453, 0.5317], ["H", "2a", 0.137, 0.8852, 0.9938], ["H", "2a", 0.1321, 0.1162, 0.8166], ["H", "2a", 0.1478, 0.243, 0.6991], ["H", "2a", 0.1597, 0.3947, 0.3099], ["H", "2a", 0.2796, 0.7108, 0.1729], ["H", "2a", 0.3589, 0.8581, 0.3588], ["H", "2a", 0.3642, 0.745, 0.776], ["H", "2a", 0.4011, 0.9502, 0.2246], ["H", "2a", 0.436, 0.2128, 0.4508], ["H", "2a", 0.4977, 0.5723, 0.3516], ["O", "2a", 0.3381, 0.2881, 0.8876], ["N", "2a", 0.0214, 0.8384, 0.0463], ["N", "2a", 0.2521, 0.6662, 0.7346], ["S", "2a", 0.4427, 0.4341, 0.0979]], "relaxed_in": "r²SCAN+rVV10", "starting_structure": "a measured one from the Crystallography Open Database"}, "ground_state": {"method": "r²SCAN+rVV10", "program": "dft", "energy_above_hull_meV_per_atom": 183, "magnetic_order": "none"}, "notes_on_the_results": {"notes": ["Every transition is moved up by 0.73 eV, which makes the least direct gap 4.03 eV, as in HSE06. That is also its band gap.", "The transition across r²SCAN+rVV10's least direct gap, at the zone-boundary point k = (0, 0, 0.5), is weak: its Kane energy 2|p|²/m is 0.48 eV, as a mean over polarisations. That is summed over the 2 transitions within about 0.03 eV of the lowest. The first transition at that point whose mean Kane energy is 1 eV or more lies 0.83 eV higher. But absorption is strong just above that gap, so the transition across the least direct gap doesn't describe the edge.", "Some polarisation reaches 1 per μm at 4.03 eV, and at 4.17 eV all of them do, a spread of 0.14 eV. The first polarisation lies at 50° from a and the last at 31° from a, 81° apart.", "Up to 11 eV, the mean ε₂, smoothed by 0.1 eV, has peaks of 6.9 at 5.4 eV, 3.0 at 6.1 eV, 2.0 at 6.5 eV and 1.5 at 7.9 eV."]}, "run_times": {"this_property": ["HSE06 single point with band energies (56 atoms, 12 k-points, bands at 7 k-points): 37 s on 16 vCPUs (AMD EPYC).", "r²SCAN+rVV10 single point with independent-particle optics (56 atoms, 45 k-points, 214 bands, k·p interpolation between the k-points): 54 s on 16 vCPUs (AMD EPYC).", "r²SCAN+rVV10 single point with independent-particle optics (56 atoms, 45 k-points, 1 k-point for the optics, 78 empty bands): 52 s on 16 vCPUs (AMD EPYC).", "Together these used 38 vCPU-minutes."]}}